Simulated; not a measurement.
{"formula": "LaNbO4", "space_group": "P2/c", "property": "Seebeck coefficient against doping and temperature", "of": {"carriers": "holes"}, "method": {"name": "Boltzmann equation at a constant relaxation time, on r²SCAN's bands with spin–orbit coupling", "program": "The DFT code and BoltzTraP2 26.3.1", "known_error": "In our only tests with gaps over 1 eV in r²SCAN, on three oxides and TiCoSb, whose gaps reach 2.2 eV, it fell short of all 14 measured coefficients, typically by a third."}, "notes": ["BoltzTraP2 interpolated the bands from 221 k-points that symmetry leaves distinct, and misses further points near the edges by about 1 meV.", "Each mass is that of one parabolic band with as many holes and the same conductivity or Seebeck coefficient.", "The values without an axis are for grains of all orientations side by side. In so low a symmetry the axes are the conductivity's principal ones, which are found anew at each doping and temperature.", "While one sign of carrier conducts, the coefficient depends on how the relaxation time changes with energy, and not on its length. The second set of values has scattering in proportion to the density of states, which in doped crystals missed measurements by more, nearly always falling short, and sometimes had the wrong sign.", "Doping only moves the Fermi level in the static crystal's bands, which is crude at 10²¹ per cm³. Phonon drag and polarons are left out, and whether the crystal can be so doped or so heated isn't calculated.", "The remaining notes are on the crystal's structure and ground state.", "In a wide-gap oxide of Ti, V, Nb, Ta, Mo or W, the gap in r²SCAN is typically 0 to 15% below the measured edge of absorption, by our tests."], "caution": "Some of these results are doubtful; see the notes after them.", "values": {"net_doping_per_cm3": [1e+18, 1e+19, 1e+20, 1e+21], "seebeck_coefficient_microvolt_per_K": {"300 K": [618, 421, 236, 105], "600 K": [741, 543, 348, 170], "900 K": [801, 603, 405, 216]}, "seebeck_coefficient_with_scattering_by_density_of_states_microvolt_per_K": {"300 K": [537, 340, 154, 27], "600 K": [643, 445, 251, 81], "900 K": [712, 514, 317, 133]}, "seebeck_coefficient_by_axis_microvolt_per_K": {"best conducting": {"300 K": [623, 426, 240, 106], "600 K": [744, 545, 350, 172], "900 K": [801, 603, 406, 215]}, "second": {"300 K": [618, 421, 235, 105], "600 K": [740, 542, 346, 169], "900 K": [798, 600, 403, 213]}, "third": {"300 K": [610, 413, 228, 102], "600 K": [737, 539, 344, 170], "900 K": [803, 605, 408, 220]}}, "conductivity_over_relaxation_time_1e18_per_ohm_m_s": {"300 K": [0.012, 0.12, 1.2, 11], "600 K": [0.0098, 0.098, 0.97, 8.5], "900 K": [0.0074, 0.073, 0.73, 6.6]}, "conductivity_over_relaxation_time_by_axis_1e18_per_ohm_m_s": {"best conducting": {"300 K": [0.018, 0.18, 1.8, 16], "600 K": [0.015, 0.15, 1.4, 13], "900 K": [0.011, 0.11, 1.1, 9.9]}, "second": {"300 K": [0.01, 0.1, 0.98, 8.7], "600 K": [0.0078, 0.078, 0.77, 6.7], "900 K": [0.0058, 0.058, 0.57, 5.2]}, "third": {"300 K": [0.0095, 0.095, 0.91, 7.7], "600 K": [0.0071, 0.071, 0.7, 6.0], "900 K": [0.0053, 0.053, 0.52, 4.7]}}, "fermi_level_below_the_valence_band_top_eV": {"300 K": [-0.12, -0.06, 0.01, 0.12], "600 K": [-0.31, -0.19, -0.06, 0.08], "900 K": [-0.53, -0.35, -0.17, 0.02]}, "conductivity_mass_in_electron_masses": {"300 K": [2.3, 2.3, 2.3, 2.6], "600 K": [2.9, 2.9, 2.9, 3.3], "900 K": [3.8, 3.8, 3.9, 4.3]}, "seebeck_mass_in_electron_masses": {"300 K": [2.6, 2.6, 2.8, 3.8], "600 K": [3.4, 3.4, 3.5, 3.7], "900 K": [3.6, 3.6, 3.6, 3.7]}, "highest_power_factor_over_relaxation_time_1e10_W_per_m_K2_s": {"300 K": 12, "600 K": 25, "900 K": 31}, "doping_at_that_power_factor_per_cm3": {"300 K": 9e+20, "600 K": 1e+21, "900 K": 1e+21}, "seebeck_coefficient_at_that_power_factor_microvolt_per_K": {"300 K": 108, "600 K": 170, "900 K": 216}, "gap_of_these_bands_eV": 3.87}, "structure": {"cell": {"a": 5.299, "b": 5.711, "c": 5.496, "beta": 95.76}, "sites": [["La", "2e", 0, 0.2396, 0.25], ["Nb", "2f", 0.5, 0.69, 0.25], ["O", "4g", 0.2627, 0.0981, 0.6105], ["O", "4g", 0.275, 0.4393, 0.9834]], "relaxed_in": "r²SCAN", "starting_structure": "a calculated one from the Alexandria database"}, "ground_state": {"method": "r²SCAN", "program": "dft", "energy_above_hull_meV_per_atom": 7, "magnetic_order": "none"}, "notes_on_the_results": {"notes": ["The bands have a gap of 3.87 eV, against a gap of 3.87 eV without spin–orbit coupling. r²SCAN puts empty f bands too low and filled ones too high, so these results would be unreliable if the narrow f bands of La lay near a band edge, which this calculation doesn't tell.", "Within 0.3 eV of their top, the valence bands have maxima at Γ (one valley), at a point near k = (0.31, 0.5, −0.31) (2 valleys, 0.09 eV lower) and at a point near k = (0.19, 0.14, −0.14) (2 valleys, 0.28 eV lower). Here k is in the reciprocal axes of the conventional cell. Valleys with a barrier of under 15 meV between them count as one.", "The highest power factor is sought among the dopings of 10¹⁷ to 10²¹ per cm³ that give the coefficient the carriers' own sign, and leave the Fermi level within 0.5 eV of the gap. At 600 and 900 K it is still rising at one of those limits.", "The remaining notes are on the crystal's structure and ground state.", "The crystal lies 7 meV per atom above another structure of this formula, a measured one (COD 1525401) in space group C2/c."]}, "run_times": {"this_property": ["r²SCAN+SOC single point with band energies, 3 runs (12 atoms, 60 k-points): from 9 s (bands at 20 k-points) to 27 s (bands at 168 k-points) on 16 vCPUs (AMD EPYC), summing to 52 s.", "BoltzTraP2, band interpolation and Boltzmann transport (12 atoms, 13 bands, 221 irreducible k-points): 8 s on 4 vCPUs (AMD EPYC).", "BoltzTraP2, band interpolation and search for valleys (12 atoms, 13 bands, 221 irreducible k-points): 3 s on 4 vCPUs (AMD EPYC).", "Together these used 15 vCPU-minutes."]}}